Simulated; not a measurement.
{"formula": "MgTi2MnRh2Al2", "space_group": "P-4m2", "property": "magnetic moments under pressure", "method": {"name": "r²SCAN, from cells of slightly less and more volume with the shape and atoms relaxed, at 0 K", "program": "dft", "known_error": "In our tests of r²SCAN on three strongly magnetic metals, the net moment's fall with pressure was within 12% of the measured one in two of them, but three times too small in YFe₂, and in 29 crystals whose d ln m/d ln V was 1 or more, another meta-GGA found no magnetic order in half, and typically differed by a factor of two in the rest."}, "notes": ["The remaining notes are on the crystal's structure and ground state.", "r²SCAN can give a metal moments that are too large, or that the real one lacks, and can choose the wrong order."], "values": {"log_moment_slope_with_log_volume": 0.71, "hydrostatic_bulk_modulus_GPa": 142}, "structure": {"cell": {"a": 4.379, "c": 6.177}, "sites": [["Mg", "1a", 0, 0, 0], ["Ti", "2g", 0, 0.5, 0.258], ["Mn", "1c", 0.5, 0.5, 0.5], ["Rh", "1b", 0.5, 0.5, 0], ["Rh", "1d", 0, 0, 0.5], ["Al", "2g", 0, 0.5, 0.7435]], "relaxed_in": "r²SCAN", "starting_structure": "a calculated one from the Open Quantum Materials Database"}, "ground_state": {"method": "r²SCAN", "program": "dft", "energy_above_hull_meV_per_atom": 54, "magnetic_order": "antiferromagnetic"}, "notes_on_the_results": {"notes": ["With 2% less and more volume (steps of 0.02 in ln V), and the shape and atoms relaxed, in the same magnetic order, the pressure changes by +2.96 and −2.74 GPa, which is a bulk modulus of 142 GPa. Each 1% of volume changes a by 0.33% and c by 0.33%.", "The integral of the spin density's size, which is 0.54 μB per atom, changes by −1.50% when squeezed and by +1.32% when stretched, so d ln m/d ln V is 0.71."]}, "run_times": {"this_property": ["r²SCAN relaxation in a fixed cell, 5 runs (16 atoms, 360 k-points, spin-polarised): from 31 s (2 steps) to 87 s (4 steps) on 16 vCPUs, summing to 5.3 min."]}}